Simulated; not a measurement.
{"formula": "RbBiCuBr6", "space_group": "P1", "property": "orbital make-up of the electronic states", "method": {"name": "r²SCAN+U+rVV10 (U = 3 eV on Cu), with Löwdin's projections of the states", "program": "our DFT code", "known_error": "In our tests on eleven compounds of Cr to Ni, VASP's U, which acts on other orbitals than our DFT code's, gave the d states 1 to 9 points more of the valence edge, in one made the lowest empty state another band's, and moved the d states' centre up by up to 0.4 eV and the anion's p down by up to 0.6 in the five where those were compared, while another choice of orbitals often changes a share by 10 to 60% of itself."}, "notes": ["Our DFT code projects the states on free atoms' orbitals, made orthogonal by Löwdin's method, and our own script averages over energy, so counts and shares are approximate.", "A shell's centre is the mean energy of the middle 80% of its filled states, over all its element's atoms, and its marks are the means around their 10% and 90% points. Its count includes its share of the bonds, so a formally empty shell has one too.", "Energies are from the valence-band top, and states are counted down to −12 eV, or −17 for Rb 4p, Bi 6s, Bi 6p and Br 4p. A shell may have gaps between its marks, so its centre is a mean and needn't be a level. Weight in a distant band can pull a mark far out, and the centre too.", "The U lowers the filled states of the shell that it acts on and raises the empty ones, so these figures depend on its size.", "The shares of the highest filled and the lowest empty state are means over any states that are degenerate with them. Those within 0.3 eV can differ, since a flatter band nearby can outweigh that state.", "The rest of the states lies in shells that aren't named, such as most elements' outer s, or in no orbital, as between the atoms. Most metals' empty p shells aren't projected on, so their neighbours' counts and shares take in part of that weight.", "These states are calculated without spin–orbit coupling, which would split Bi 6p, Br 4p and Rb 4p.", "The remaining notes are on the crystal's structure and ground state.", "In our tests on five chlorides and bromides, the gap in r²SCAN with a U was up to 1.5 eV too narrow.", "r²SCAN+U+rVV10 can choose the wrong magnetic order, or give one to a crystal that really has none.", "Where Cu is beyond divalent, the gap and the moments can be false: r²SCAN with a U gave both to LaCuO₃, whose films are paramagnetic metals (Wang et al., arXiv:2504.07369, 2025)."], "caution": "The crystal's structure or ground state is in some doubt; see the notes after the results.", "values": {"filled_shells": {"Rb 4p": {"electrons_per_atom": 6.0, "centre_eV": -9.44, "lower_mark_eV": -9.5, "upper_mark_eV": -9.4}, "Bi 6s": {"electrons_per_atom": 2.0, "centre_eV": -9.32, "lower_mark_eV": -12.6, "upper_mark_eV": -2.5}, "Bi 6p": {"electrons_per_atom": 2.0, "centre_eV": null, "lower_mark_eV": null, "upper_mark_eV": -2.0}, "Cu 3d": {"electrons_per_atom": 9.5, "centre_eV": -3.4, "lower_mark_eV": -4.5, "upper_mark_eV": -1.7}, "Br 4p": {"electrons_per_atom": 5.5, "centre_eV": -1.59, "lower_mark_eV": -3.6, "upper_mark_eV": -0.4}}, "shares_within_0.3_eV_of_the_valence_band_top_percent": {"Br 4p": 87, "Bi 6s": 8, "Cu 3d": 4, "the rest": 1}, "shares_within_0.3_eV_of_the_conduction_band_bottom_percent": {"Br 4p": 52, "Cu 3d": 45, "Bi 6p": 1, "the rest": 2}, "shares_of_the_highest_filled_state_percent": {"Br 4p": 86, "Bi 6s": 12, "Cu 3d": 1, "the rest": 1}, "shares_of_the_lowest_empty_state_percent": {"Br 4p": 51, "Cu 3d": 45, "Bi 6p": 1, "the rest": 3}}, "structure": {"cell": {"a": 6.851, "b": 6.868, "c": 7.23, "alpha": 93.6, "beta": 96.95, "gamma": 111.6}, "sites": [["Rb", "1a", 0, 0, 0], ["Bi", "1a", 0.3858, 0.6528, 0.5077], ["Cu", "1a", 0.7604, 0.3291, 0.4524], ["Br", "1a", 0.0189, 0.5796, 0.2376], ["Br", "1a", 0.0709, 0.3114, 0.6505], ["Br", "1a", 0.4286, 0.9599, 0.7884], ["Br", "1a", 0.4631, 0.3506, 0.245], ["Br", "1a", 0.6654, -0.0368, 0.3117], ["Br", "1a", 0.7131, 0.5482, 0.714]], "relaxed_in": "r²SCAN+U+rVV10 (U = 3 eV on Cu)", "starting_structure": "a calculated one from the Alexandria database"}, "ground_state": {"method": "r²SCAN+U+rVV10", "program": "our DFT code", "energy_above_hull_meV_per_atom": 56, "magnetic_order": "antiferromagnetic", "kind_of_order_is_decided_in_this_method": false}, "notes_on_the_results": {"notes": ["Part of Bi 6p lies far down, among the s bands, which pull its lower mark down to −12.7 eV, and can pull its centre too, which comes out at −3.94 eV, so neither is given as a value.", "The highest energy at which Rb 4p holds most of the states is −9.33 eV, and the next band begins 4.25 eV above that.", "The remaining notes are on the crystal's structure and ground state.", "The magnetic order is undecided, since the lowest states are too close to rank with confidence.", "The gap depends on the order: in r²SCAN+U+rVV10 and on the same k-points, another state, with a net moment of 1.0 μB per formula unit, has a gap that is 0.10 eV narrower.", "The electrons with a U may settle in several states, and this is the lowest that a search found in this cell."]}, "run_times": {"this_property": ["Our DFT code, r²SCAN+U+rVV10 single point with density of states (18 atoms, 60 k-points, 320-point k-mesh for the density of states, spin-polarised): 5.5 min on 16 vCPUs (Intel Xeon)."]}}